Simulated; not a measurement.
{"formula": "Cs2CaV2O7", "space_group": "P2_1/c", "property": "electric field gradients and quadrupole couplings", "method": {"name": "r²SCAN", "program": "dft", "known_error": "In our tests on 74 crystals, 83 quadrupole couplings of various elements lay typically 10% from the measured ones, and within 25% four times in five, though small ones can be far off."}, "notes": ["The gradients are for atoms at rest. Vzz is the tensor's principal value of largest size. A coupling is the size of eQVzz/h, for the isotope's tabulated quadrupole moment Q (Stone, IAEA, INDC(NDS)-0833, 2021). A site's number counts its element's sites in the structure's order.", "The remaining notes are on the crystal's structure and ground state.", "In a chromate or an alkali metal's vanadate, the gap in r²SCAN can be too wide, as four were by 15 to 23% in our tests."], "caution": "Some of these results are doubtful; see the notes after them.", "values": {"sites": {"Cs1": {"Vzz_1e21_V_per_m2": 6.64, "asymmetry": 0.77, "isotope": "133Cs", "quadrupole_coupling_size_MHz": 0.551, "highest_NQR_line_MHz": 0.111}, "Cs2": {"Vzz_1e21_V_per_m2": -5.41, "asymmetry": 0.14, "isotope": "133Cs", "quadrupole_coupling_size_MHz": 0.449, "highest_NQR_line_MHz": 0.096}, "Ca": {"Vzz_1e21_V_per_m2": 1.33, "asymmetry": 0.14, "isotope": "43Ca", "quadrupole_coupling_size_MHz": 1.31, "highest_NQR_line_MHz": 0.281}, "V1": {"Vzz_1e21_V_per_m2": 4.25, "asymmetry": 0.13, "Vzz_axis": "towards a neighbouring O", "isotope": "51V", "quadrupole_coupling_size_MHz": 5.35, "highest_NQR_line_MHz": 1.14}, "V2": {"Vzz_1e21_V_per_m2": 5.05, "asymmetry": 0.07, "Vzz_axis": "towards a neighbouring O", "isotope": "51V", "quadrupole_coupling_size_MHz": 6.35, "highest_NQR_line_MHz": 1.36}, "O1": {"Vzz_1e21_V_per_m2": -2.13, "asymmetry": 0.97, "isotope": "17O", "quadrupole_coupling_size_MHz": 1.32, "highest_NQR_line_MHz": 0.351}, "O2": {"Vzz_1e21_V_per_m2": 3.95, "asymmetry": 0.34, "isotope": "17O", "quadrupole_coupling_size_MHz": 2.44, "highest_NQR_line_MHz": 0.716}, "O3": {"Vzz_1e21_V_per_m2": -2.13, "asymmetry": 0.89, "isotope": "17O", "quadrupole_coupling_size_MHz": 1.32, "highest_NQR_line_MHz": 0.356}, "O4": {"Vzz_1e21_V_per_m2": -2.51, "asymmetry": 0.63, "isotope": "17O", "quadrupole_coupling_size_MHz": 1.55, "highest_NQR_line_MHz": 0.436}, "O5": {"Vzz_1e21_V_per_m2": -2.49, "asymmetry": 0.77, "isotope": "17O", "quadrupole_coupling_size_MHz": 1.54, "highest_NQR_line_MHz": 0.423}, "O6": {"Vzz_1e21_V_per_m2": 2.13, "asymmetry": 0.98, "isotope": "17O", "quadrupole_coupling_size_MHz": 1.32, "highest_NQR_line_MHz": 0.35}, "O7": {"Vzz_1e21_V_per_m2": -2.56, "asymmetry": 0.75, "isotope": "17O", "quadrupole_coupling_size_MHz": 1.58, "highest_NQR_line_MHz": 0.436}}}, "structure": {"cell": {"a": 10.603, "b": 6.117, "c": 15.346, "beta": 117.21}, "sites": [["Cs", "4e", 0.0079, 0.2288, 0.1428], ["Cs", "4e", 0.4653, 0.2273, 0.3266], ["Ca", "4e", 0.2651, 0.2428, 0.5165], ["V", "4e", 0.1648, 0.7374, 0.1339], ["V", "4e", 0.3303, 0.7311, 0.3788], ["O", "4e", 0.0129, 0.2151, 0.431], ["O", "4e", 0.1984, 0.6928, 0.7569], ["O", "4e", 0.2269, 0.5541, 0.5928], ["O", "4e", 0.2457, 0.0002, 0.6331], ["O", "4e", 0.2846, 0.0166, 0.9042], ["O", "4e", 0.3201, 0.5735, 0.9521], ["O", "4e", 0.4906, 0.7222, 0.3807]], "relaxed_in": "r²SCAN", "starting_structure": "a calculated one from the Materials Project"}, "ground_state": {"method": "r²SCAN", "program": "dft", "energy_above_hull_meV_per_atom": 0, "magnetic_order": "none"}, "notes_on_the_results": {"notes": ["By Löwdin's projections, V1's d orbitals hold 3.30 electrons, and dxy + dx²−y² − (dxz + dyz)/2 − dz² is +0.15, with z along the axis of Vzz; V2's d orbitals hold 3.29 electrons, and dxy + dx²−y² − (dxz + dyz)/2 − dz² is +0.16, with z along the axis of Vzz. These counts move charge from anions to cations, so they compare only between sites with like neighbours, and to about 0.03 electron. A positive imbalance makes Vzz more positive, but uneven p orbitals, which aren't counted, often outweigh it.", "Where the asymmetry is near 1, Vzz's sign and axis say little."]}, "run_times": {"this_property": ["r²SCAN single point with electric field gradients (48 atoms, 50 k-points): 33 s on 16 vCPUs (AMD EPYC).", "r²SCAN single point (48 atoms, 50 k-points): 48 s on 16 vCPUs (AMD EPYC).", "Together these used 22 vCPU-minutes."]}}